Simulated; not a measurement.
{"formula": "LuNbO4", "space_group": "C2/c", "property": "point defect", "of": {"defect": "W on Nb's site"}, "method": {"name": "DD-RSH-CAM supercell at one k-point, with the atoms held where r²SCAN left them after a search in PBEsol, and corrected for its size", "program": "VASP 6.6.1, with our DFT code for the band gap and the permittivities, and pydefect 0.10.1 for the correction", "known_error": "Seventeen donors' levels were 0.19 eV from measured ones on average, but the six deeper than 0.1 eV were 0.4 off and the worst 1.7."}, "notes": ["Charges from +1 to −1 were calculated, in a supercell of 60 atoms whose images lie 9.7 Å apart. There, at one mean-value k-point, away from Γ, VASP relaxed nine defect structures with PBEsol, and then, with r²SCAN, the best at each charge that the defect held. A relaxation stops, often at its first step in the second functional, once it is predicted to gain under 4 meV more in the first or 8 meV in the second, and that gain is counted. One that runs out of steps may have up to 50 meV left. The size correction (after Kumagai and Oba) uses a static permittivity of 14 to 30 by axis.", "VASP then ran DD-RSH-CAM on three of the defect's structures and on the perfect cell, with the atoms held. Those are the states that were stable in r²SCAN or might become so, and the hybrid hasn't tested any other charge. The valence-band top is the perfect cell's highest level, moved by r²SCAN's step from its k-point to the true top, and the gap of 6.3 eV is DD-RSH-CAM's by our DFT code. DD-RSH-CAM's share of exact exchange falls from 100% at short range to 22% at long range, which is the inverse of the crystal's electronic permittivity, and is half way between at 0.3 Å. Where a band edge is made of d levels whose shell isn't full, DD-RSH-CAM's gap can be far too wide: by 1 to 3 eV in the monoxides from MnO to NiO (Liu et al., 2020, J. Phys.: Condens. Matter 32, 015502). In our tests it is 0.7 eV too wide in TiO₂, whose shell is empty, and in LiCoO₂, whose cobalt has no moment, it is 6.5 eV where HSE06 gives 4.2.", "Where W has a partly filled d or f shell, its levels are less sure, since its structures and spins are r²SCAN's, and a hybrid too can misplace such a shell.", "Each charge's spin was chosen in PBEsol, at a k-point that splits degenerate levels, so a higher one may be the true one. Only the nearest neighbours are listed, so longer bonds may be left out.", "The remaining notes are on the crystal's structure and ground state.", "In a wide-gap oxide of Ti, V, Nb, Ta, Mo or W, the gap in r²SCAN is typically 0 to 15% below the measured edge of absorption, by our tests."], "caution": "Some of these results are doubtful; see the notes after them.", "values": {"host_band_gap_eV": 6.3, "stable_charges": [1, 0, -1], "transition_levels": [{"charges": "+1/0", "above_valence_band_eV": 4.24, "below_conduction_band_eV": 2.06}, {"charges": "0/-1", "above_valence_band_eV": 5.17, "below_conduction_band_eV": 1.13}]}, "structure": {"cell": {"a": 7.014, "b": 10.833, "c": 5.054, "beta": 132.17}, "sites": [["Lu", "4e", 0, 0.1282, 0.25], ["Nb", "4e", 0, 0.6097, 0.25], ["O", "8f", 0.1651, 0.2881, 0.6631], ["O", "8f", 0.2499, 0.0324, 0.793]], "relaxed_in": "r²SCAN", "starting_structure": "a calculated one from the Materials Project"}, "ground_state": {"method": "r²SCAN", "program": "our DFT code", "energy_above_hull_meV_per_atom": 0, "magnetic_order": "none"}, "notes_on_the_results": {"notes": ["As the Fermi level rises through the gap, the defect's charge goes from +1 to 0, then −1. (+1/0) lies 4.24 eV above the valence-band top and 2.06 eV below the conduction-band bottom. (0/−1) lies 5.17 eV above the valence-band top and 1.13 eV below the conduction-band bottom.", "Counting from the valence-band top, the study from r²SCAN's energies, in HSE06's gap of 5.2 eV, has (+1/0) at 3.93 eV; (0/−1) at 4.64 eV. That puts (+1/0) 1.30 eV and (0/−1) 0.59 eV below HSE06's conduction-band bottom.", "At a charge of +1, it has 4 O at 1.80 to 1.86 Å, where Nb had 4 O at 1.86 to 1.92 Å. At a charge of 0, with one unpaired electron and 89% of the atoms' spin on one W, it has 4 O at 1.88 Å, where Nb had 4 O at 1.86 to 1.92 Å. At a charge of −1, with two unpaired electrons and 88% of the atoms' spin on one W, it has 6 O at 1.94 to 2.34 Å, where Nb had 6 O at 1.86 to 2.45 Å.", "At a charge of −1, DD-RSH-CAM leaves a force of 1.1 eV/Å, net of any in the perfect cell, on an atom, so that state might gain up to some tenths of an eV by relaxing.", "In the study in r²SCAN, the last electron at a charge of −1 is bound hardly more deeply, if at all, than one that traps itself in the perfect crystal, which gains 0.65 eV with its self-interaction avoided. So it may belong or pass to the host, and that charge may not be stable."]}, "run_times": {"this_property": ["Our DFT code, r²SCAN DFPT permittivity and Born charges with their ground state (12 atoms, 75 k-points, further k-points of its own for the field's response): 8 s on 4 vCPUs (AMD EPYC 9R45).", "Our DFT code, RPA@r²SCAN dielectric matrix at one q-point with its ground state (12 atoms, 6 k-points, 1,277 empty bands, 150 eV screening cutoff): 20 s on 16 vCPUs (AMD EPYC).", "Our DFT code, DD-RSH-CAM single point (12 atoms, 45 k-points): 38 s on 16 vCPUs (AMD EPYC).", "Our DFT code, DD-RSH-CAM's screened stand-in single point with band energies (12 atoms, 45 k-points, bands at 6 k-points): 57 s on 16 vCPUs (AMD EPYC).", "Our DFT code, r²SCAN single point (12 atoms, 75 k-points): 7 s on 4 vCPUs (AMD EPYC).", "Our DFT code, HSE06 single point with band energies (12 atoms, 45 k-points, bands at 6 k-points): 54 s on 16 vCPUs (AMD EPYC).", "Our DFT code, r²SCAN single point with band energies (12 atoms, 128 k-points, bands at 4 k-points): 8 s on 4 vCPUs (AMD EPYC).", "Our DFT code, r²SCAN DFPT Γ-point phonons, permittivity and Born charges with their ground state (12 atoms, 75 k-points, further k-points of its own for the field's response): 22 s on 16 vCPUs (AMD EPYC).", "pydefect, finite-size charge corrections, 11 runs: 1 to 4 s each on 4 vCPUs (AMD EPYC), summing to 28 s.", "Its runs, timed or not, include those on the perfect crystal, and the semilocal search for the defect's structures."]}}